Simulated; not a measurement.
{"formula": "C14H18Br2HgN2", "space_group": "P-1", "property": "orbital make-up of the electronic states", "method": {"name": "r²SCAN+rVV10, with Löwdin's projections of the states", "program": "our DFT code", "known_error": "In our tests on 61 crystals, our DFT code and VASP agreed within 0.05 eV on a centre and 1 point on a share nine times in ten, but another choice of orbitals often changes a share by 10 to 60% of itself, and typically moves a centre by 0.1 eV, or by 0.3 for an early metal's d and 0.7 for a metal's p."}, "notes": ["Our DFT code projects the states on free atoms' orbitals, made orthogonal by Löwdin's method, and our own script averages over energy, so counts and shares are approximate.", "A shell's centre is the mean energy of the middle 80% of its filled states, over all its element's atoms, and its marks are the means around their 10% and 90% points. Its count includes its share of the bonds, so a formally empty shell has one too.", "What a shell has below the lowest energy that is counted, as in the 2s bands of N, O and F, is left out, so its count can be short.", "Energies are from the valence-band top, and states are counted down to −12 eV, or −17 for Hg 5d. A shell may have gaps between its marks, so its centre is a mean and needn't be a level. Weight in a distant band can pull a mark far out, and the centre too.", "The shares of the highest filled and the lowest empty state are means over any states that are degenerate with them. Those within 0.3 eV can differ, since a flatter band nearby can outweigh that state.", "These states are calculated without spin–orbit coupling, which would split Br 4p and Hg 5d.", "The remaining notes are on the crystal's structure and ground state.", "In a crystal of molecules, the gap in r²SCAN+rVV10 was typically 35 to 45% narrower than by G₀W₀ in our tests."], "caution": "Some of these results are doubtful; see the notes after them.", "values": {"filled_shells": {"N 2p": {"electrons_per_atom": 3.4, "centre_eV": -3.48, "lower_mark_eV": -7.8, "upper_mark_eV": -0.4}, "H 1s": {"electrons_per_atom": 0.7, "centre_eV": -4.67, "lower_mark_eV": -9.0, "upper_mark_eV": -2.3}, "Hg 5d": {"electrons_per_atom": 9.9, "centre_eV": -5.07, "lower_mark_eV": -5.7, "upper_mark_eV": -3.1}, "C 2p": {"electrons_per_atom": 2.9, "centre_eV": -4.23, "lower_mark_eV": -8.5, "upper_mark_eV": -0.7}, "Br 4p": {"electrons_per_atom": 5.6, "centre_eV": -0.77, "lower_mark_eV": -2.9, "upper_mark_eV": -0.1}}, "shares_within_0.3_eV_of_the_valence_band_top_percent": {"Br 4p": 48, "C 2p": 32, "N 2p": 9, "Hg 5d": 4, "H 1s": 3, "the rest": 3}, "shares_within_0.3_eV_of_the_conduction_band_bottom_percent": {"Br 4p": 21, "C 2p": 20, "N 2p": 9, "H 1s": 3, "Hg 5d": 1, "the rest": 45}, "shares_of_the_highest_filled_state_percent": {"Br 4p": 57, "N 2p": 17, "C 2p": 9, "Hg 5d": 8, "H 1s": 2, "the rest": 6}, "shares_of_the_lowest_empty_state_percent": {"C 2p": 26, "Br 4p": 18, "N 2p": 11, "H 1s": 4, "Hg 5d": 1, "the rest": 40}}, "structure": {"cell": {"a": 7.914, "b": 8.723, "c": 12.23, "alpha": 77.03, "beta": 86.16, "gamma": 75.74}, "sites": [["N", "2i", 0.039, 0.2925, 0.0653], ["N", "2i", 0.0653, 0.0724, 0.33], ["H", "2i", 0.0091, 0.6443, 0.4595], ["H", "2i", 0.0421, 0.887, 0.1794], ["H", "2i", 0.2005, 0.8448, 0.6527], ["H", "2i", 0.2274, 0.6242, 0.9203], ["H", "2i", 0.2751, 0.9598, 0.835], ["H", "2i", 0.3017, 0.2013, 0.0432], ["H", "2i", 0.3154, 0.151, 0.4668], ["H", "2i", 0.3408, 0.143, 0.7893], ["H", "2i", 0.3287, 0.9735, 0.3175], ["H", "2i", 0.3207, 0.538, 0.4075], ["H", "2i", 0.3214, 0.2312, 0.5855], ["H", "2i", 0.3991, 0.0193, 0.5937], ["H", "2i", 0.3788, 0.6325, 0.1644], ["H", "2i", 0.36, 0.8415, 0.1116], ["H", "2i", 0.4019, 0.6379, 0.4949], ["H", "2i", 0.4173, 0.0124, 0.9177], ["H", "2i", 0.4362, 0.701, 0.0236], ["H", "2i", 0.4523, 0.674, 0.3498], ["Hg", "2i", 0.0955, 0.3468, 0.242], ["C", "2i", 0.0251, 0.7655, 0.4234], ["C", "2i", 0.019, 0.8339, 0.1113], ["C", "2i", 0.0927, 0.9517, 0.639], ["C", "2i", 0.1206, 0.1044, 0.5919], ["C", "2i", 0.1236, 0.6886, 0.9678], ["C", "2i", 0.1511, 0.1473, 0.9216], ["C", "2i", 0.1728, 0.2132, 0.0117], ["C", "2i", 0.1603, 0.7505, 0.0568], ["C", "2i", 0.1909, 0.7889, 0.3926], ["C", "2i", 0.2035, 0.9466, 0.3449], ["C", "2i", 0.3044, 0.0603, 0.8632], ["C", "2i", 0.2994, 0.1269, 0.5581], ["C", "2i", 0.3499, 0.6525, 0.4116], ["C", "2i", 0.344, 0.7307, 0.0906], ["Br", "2i", 0.1975, 0.4968, 0.7058], ["Br", "2i", 0.4233, 0.2941, 0.2379]], "relaxed_in": "r²SCAN+rVV10", "starting_structure": "a measured one from the Crystallography Open Database"}, "ground_state": {"method": "r²SCAN+rVV10", "program": "our DFT code", "energy_above_hull_meV_per_atom": 159, "magnetic_order": "none"}, "notes_on_the_results": {"notes": ["The rest of the states lies in shells that aren't named, such as most elements' outer s, or in no orbital, as between the atoms. At the conduction-band bottom it is so large that the named shells are a poor description. Most metals' empty p shells aren't projected on, so their neighbours' counts and shares take in part of that weight.", "The remaining notes are on the crystal's structure and ground state.", "Its volume ends 9% smaller than in the measured structure from which it began. The calculation leaves out thermal and zero-point expansion."]}, "run_times": {"this_property": ["Our DFT code, r²SCAN+rVV10 single point with density of states (74 atoms, 36 k-points, 280-point k-mesh for the density of states): 2.5 min on 16 vCPUs (AMD EPYC)."]}}